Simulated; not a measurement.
{"property": "binding of a point defect to a dislocation", "host": "GaAs", "host_structure": "zinc-blende", "dislocation": "30° Shockley partial", "burgers_vector": "1/6⟨112⟩, 2.31 Å long", "line": "⟨110⟩", "glide_plane": "{111}", "core": "Ga core", "form": "glide set, with its core atoms paired along the line", "defect": "C in place of As", "series": ["Substitutes for As, and its vacancy, at the 30° Shockley partial (Ga core) in GaAs, by defect", "C in place of As at the dislocations of GaAs, by dislocation"], "definition": "The defect's energy in the perfect crystal less that at its best place found at the core, each over the same cell without it, so that a positive value means attraction. The defect is defined by the atoms added and removed, and may take any shape. The main value has the Fermi level at the middle of each method's own gap, and on each side the charge that HSE06 makes stable there, among those found. The cores' own bands keep their filling.", "cell": "A periodic cell of 576 atoms, 16.0 Å long along the line, has two straight dislocations of opposite sign, joined by a ribbon of intrinsic stacking fault. Each lies 19 Å from the nearest other, and the cell was strained to cancel its mean stress, except along the line. The two cores are chemically unlike, and can carry opposite charges, which shifts each one's electrostatic potential. One dislocation takes the defect.", "method": "Plane-wave PAW DFT in our DFT code, at 0 K, with no vibrations or spin–orbit coupling. Every run has a cutoff of 330 eV (the middle of its fade, and below the program's default for many elements), with our DFT code's larger frozen core for As, and Gaussian smearing of 0.01 eV. r²SCAN relaxed the structures, at its own lattice. The values in HSE06 and a dielectric-dependent r²SCAN hybrid (8.6% exact exchange, which is 1/ε∞ in r²SCAN) are single points on those. Each supercell's energy follows our DFT code's search for lower electronic states, magnetic ones included. The reference is a perfect supercell of 576 atoms with the same length along the line. Forces are under 0.02 eV/Å, at the k-point (¼, ¼, ¼). Charged cells have Kumagai and Oba's correction, with r²SCAN's static permittivity (a mean of 13.7), and the two cells are aligned by the potential at the atoms farthest from the cores. A charge counts only where our own test finds its carriers bound to the defect, and not spread through the cell or along a core. A carrier that only a hybrid's own relaxation would trap is missed.", "search": "At the core the learned potential PET-MAD made 68 relaxations, from unlike sites and from random leaps. At each charge of the main search another learned potential relaxed 48 starts. DFT relaxed 20 structures: the lowest of those and some sites picked for their strain or bonding, and at other charges its own lowest and some with a bond opened. The perfect crystal was searched likewise, with 3 in DFT.", "known_errors": "This kind of calculation missed its small check against measurements. In Si, r²SCAN binds neutral O 44% and neutral B 90% more strongly than measured, and neutral Au 53% more weakly, though measurements average over sites. A weaker check of sites, mostly against images of nitride alloys, passed with 9 of 10: in eight cases in GaN, AlN and diamond (four from one experiment) r²SCAN puts the solute on the observed side of the core, as its size alone would, and in GaN it picks the dislocation that gathers more Al, but not the one that gathers more Mg. Binding energies in other hosts, and the charge levels, are unchecked. In 15 repeats, a cell with 1.8 times the atoms changed r²SCAN's binding by 0.025 eV (3%) on average, and by up to 0.08 eV (20%) for a charged dopant in GaAs. In 5, a longer line changed it by 0.016 eV (1%) on average. In 29 random cases, two searches from different seeds, one twice as wide and neither with exchanges of atoms, gave main values within 0.05 eV in 25. For a vacancy and an interstitial in SiC they differed by 0.6 and 0.7 eV (19 and 66%). In 6 cases the energy at some charge differed by over 0.1 eV, so the other charges and the levels are less sure. On 67 bindings in 14 semiconductors, r²SCAN in VASP differed by 0.024 eV (2%) on average, and at most by 0.18 eV (43%), for Cu in InP. That leaves out five in which VASP ended in another spin state, and those in which it gave no value. In 58 tests of r²SCAN, PBEsol and RPBE on small cells, these settings gave forces within 0.5% of those at 600 eV with the default cores.", "doubts": ["A charged defect's binding here includes the electrostatic potential of a charged line, which depends on the distance to the other core, and in a real crystal on its screening."], "charge": {"at_the_core": 1, "in_the_perfect_crystal": -1}, "binding_energy_eV": {"r²SCAN": 0.23, "HSE06": 0.32, "dielectric-dependent r²SCAN hybrid": 0.26}, "agreement": "All find attraction. They span 0.09 eV, or 33% of their mean size.", "by_charge": {"+3": {"r²SCAN at the core": "4 Ga at 1.96–2.05 Å, 0.0 μB, but not stable while the clean core is neutral, so the core itself may hold these carriers", "r²SCAN in the perfect crystal": "not calculated"}, "+1": {"r²SCAN at the core": "4 Ga at 1.96–2.06 Å, 0.0 μB", "r²SCAN in the perfect crystal": "leaves holes in a band"}, "0": {"r²SCAN at the core": "4 Ga at 2.00–2.04 Å, 1.0 μB", "r²SCAN in the perfect crystal": "leaves holes in a band"}, "−1": {"r²SCAN at the core": "4 Ga at 2.02–2.03 Å, 0.0 μB", "r²SCAN in the perfect crystal": "4 Ga at 2.04 Å, 0.0 μB", "binding_eV": {"r²SCAN": 0.16, "HSE06": 0.16}}}, "charge_levels": {"about": "Transitions between the charges that count, in eV above the perfect crystal's valence edge, so with no shallow, hydrogen-like ones. HSE06 has only the charges that r²SCAN makes stable in or near its gap, at the core or in the crystal. The core's are given only within the window in which the clean core stays neutral, as judged by the clean array's bands and by opening a bond to trap two carriers.", "r²SCAN": {"crystal's_gap": 0.96, "in_the_perfect_crystal": "none found", "window": [0.18, 0.88], "at_the_core": {"+1/−1": 0.51}, "binding_eV_with_the_Fermi_level_at_the_window's_ends": [0.82, 0.16]}, "HSE06": {"crystal's_gap": 1.36, "in_the_perfect_crystal": "none found", "window": [0.42, 1.27], "at_the_core": {"+1/−1": 0.76}, "binding_eV_with_the_Fermi_level_at_the_window's_ends": [0.84, 0.16]}}, "by_place": {"about": "r²SCAN's binding at each unlike place that it relaxed, with the charge −1 there and in the perfect crystal. It leaves out 1 where the defect didn't hold that charge or the other dislocation changed, which may be lower.", "columns": ["x from the core's middle (Å)", "y", "the clean site's volume (% over the crystal's)", "nearest atoms", "binding (eV)"], "rows": [[-1.1, 6.3, -2.5, "4 Ga at 2.02–2.03 Å", 0.16], [8.8, -10.2, 0.1, "4 Ga at 2.04–2.05 Å", 0.01, "between the dislocations"], [0.1, 3.1, -0.4, "4 Ga at 2.00–2.04 Å", -0.01], [2.2, -0.3, 0.6, "4 Ga at 2.02–2.05 Å", -0.15], [-0.5, -3.5, 4.4, "4 Ga at 2.03–2.12 Å", -0.56], [2.1, -0.3, 9.2, "4 Ga at 2.04–2.08 Å", -0.58]]}, "structures_in_r²SCAN": {"about": "Of the main states. Atoms are given in Å from the guest, with z along the line, and at the core y normal to {111}. The crystal's nearest neighbours are 2.45 Å apart. A Löwdin charge depends on its basis, and suits only a comparison of the two places.", "clean_core": {"period_ang": 8.02, "in_8.02_ang_of_line": {"rings_of_3_4_5_or_7_atoms": {"5": 3}, "atoms_without_their_four_usual_neighbours": {"Ga bonded to 3 As and 1 Ga": 2}}, "shortest_and_longest_bonds_ang": {"Ga–As": [2.41, 2.56], "Ga–Ga": [2.48, 2.48]}, "least_and_greatest_bond_angle_deg": [88, 129]}, "at_the_core": {"ang_from_the_core's_middle": 3.1, "side": "the extra half-plane's (compressed)", "clean_site's_Voronoi_volume_percent_over_the_crystal's": 0.1, "clean_site's_neighbours": {"Ga": 4}, "electron's_potential_energy_at_the_clean_site_over_the_far_atoms'_eV": 0.36, "nearest_atoms": "4 Ga at 1.96–2.06 Å", "ang_off_its_site": 0.08, "host_atoms_that_moved_over_0.3_bonds": 2, "Lowdin_charge_e": -0.77, "moment_added_to_the_cell_muB": 0.0, "charge_correction_eV": 0.06, "atoms": ["C 0.00 0.00 0.00", "Ga -0.02 -1.96 -0.02", "Ga -1.00 0.66 -1.64", "Ga 1.92 0.65 -0.13", "Ga -0.97 0.62 1.71", "As 3.29 -0.11 1.76", "As -3.33 -0.13 -1.77", "As -1.13 3.09 1.98", "As -1.12 3.10 -1.96", "As 2.27 3.10 -0.13", "As 1.94 -3.35 -0.51", "As -1.99 -3.34 0.41", "As -0.01 0.02 -3.91", "As -0.05 -0.04 3.92", "As 3.31 -0.10 -2.15", "As -3.31 -0.12 2.15", "Ga 3.13 -2.56 1.60"]}, "in_the_perfect_crystal": {"nearest_atoms": "4 Ga at 2.04 Å", "ang_off_its_site": 0.0, "host_atoms_that_moved_over_0.3_bonds": 0, "Lowdin_charge_e": -0.75, "moment_added_to_the_cell_muB": 0.0, "charge_correction_eV": 0.04, "atoms": ["C 0.00 0.00 0.00", "Ga 1.92 0.68 0.00", "Ga 0.00 -2.04 0.00", "Ga -0.96 0.68 1.67", "Ga -0.96 0.68 -1.67", "As 1.12 -3.19 1.94", "As 1.12 -3.19 -1.95", "As -2.24 -3.19 0.00", "As 3.38 0.01 1.94", "As -3.37 0.01 1.96", "As -1.13 3.18 1.96", "As 3.38 0.01 -1.94", "As 2.26 3.18 0.00", "As -3.37 0.01 -1.96", "As -1.13 3.18 -1.96", "As -0.01 0.01 3.91", "As -0.01 0.01 -3.92"]}}, "run_times": ["r²SCAN relaxation of the host alone in the dipole's cell, with a search for lower electronic states, in our DFT code (576 atoms): 48 s on one H200.", "a search of a defect's sites and shapes, with the learned potential PET-MAD, 2 runs (576 atoms): 131 to 226 s each on 16 vCPUs (AMD EPYC, Intel Xeon).", "r²SCAN relaxation of the defect in the dipole's cell, with a search for lower electronic states, in our DFT code, 9 runs (576 atoms): 45 to 104 s each on one H100.", "r²SCAN relaxation of the defect in the dipole's cell, with a search for lower electronic states, in our DFT code, 11 runs (576 atoms): 43 to 261 s each on one H200.", "relaxations with a learned potential, and not DFT, 7 runs (576 atoms): 4 to 12 s each on one shared H100.", "r²SCAN relaxation of the host after the guest has left, in the dipole's cell, with a search for lower electronic states, in our DFT code (576 atoms): 70 s on one H200.", "r²SCAN relaxation of the host after the guest has left, in the dipole's cell, with a search for lower electronic states, in our DFT code (576 atoms): 324 s on one H100.", "HSE06 single point of the defect in the dipole's cell, with a search for lower electronic states, in our DFT code, 3 runs (576 atoms): 93 to 101 s each on one H100.", "HSE06 single point of the host alone in the dipole's cell, with a search for lower electronic states, in our DFT code (576 atoms): 93 s on one H100.", "r²SCAN relaxation of carriers that the clean core traps, in the dipole's cell, with a search for lower electronic states, in our DFT code, 2 runs (576 atoms): 45 to 261 s each on one H200.", "HSE06 single point of carriers that the clean core traps, in the dipole's cell, with a search for lower electronic states, in our DFT code (576 atoms): 93 s on one H200.", "dielectric-dependent r²SCAN hybrid single point of the defect in the dipole's cell, with a search for lower electronic states, in our DFT code (576 atoms): 128 s on one H100.", "dielectric-dependent r²SCAN hybrid single point of the host alone in the dipole's cell, with a search for lower electronic states, in our DFT code (576 atoms): 113 s on one H200.", "r²SCAN relaxation of the host alone in the perfect supercell, with a search for lower electronic states, in our DFT code (576 atoms): 41 s on one H100.", "r²SCAN relaxation of the defect in the perfect supercell, with a search for lower electronic states, in our DFT code, 3 runs (576 atoms): 49 to 56 s each on one H200.", "HSE06 single point of the defect in the perfect supercell, with a search for lower electronic states, in our DFT code (576 atoms): 93 s on one H200.", "HSE06 single point of the host alone in the perfect supercell, with a search for lower electronic states, in our DFT code (576 atoms): 87 s on one H200.", "dielectric-dependent r²SCAN hybrid single point of the defect in the perfect supercell, with a search for lower electronic states, in our DFT code (576 atoms): 117 s on one H200.", "dielectric-dependent r²SCAN hybrid single point of the host alone in the perfect supercell, with a search for lower electronic states, in our DFT code (576 atoms): 114 s on one H200."]}